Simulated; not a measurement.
{"property": "core-level binding energies and their shifts (XPS)", "surface": "hydroxylated α-Al₂O₃(0001), with 15.3 bridging OH per nm²", "species": "AlCl (aluminium monochloride), adsorbed whole. Its Al is bonded to 1 O of the surface. It accepts 2 hydrogen bonds.", "structure_from": "r²SCAN+rVV10 in our DFT code relaxed it, after a search with a learned potential. It's the lowest structure found in which the adsorbate stays whole, and its reactions, which may lead lower, weren't searched for. In that functional it lies at -1.23 eV from the clean slab and the free adsorbate.", "series": ["Core levels after adsorption of AlCl on the metals, nitrides and oxides that meet in selective deposition, changing the surface"], "slab": "The slab was cut from the bulk crystal, with 4 Al–O₃–Al layers, of which the lowest is held. Each outer Al was replaced by three H. Its back is bare and relaxed. Here its cell has 50 Al, 84 O, 21 H and Cl in all, on 1.37 nm², which makes 0.73 of the added species per nm².", "definition": "A binding energy is the energy that takes one electron out of that atom's core shell, with the other electrons relaxed and the nuclei held, as in the main line of an X-ray photoelectron spectrum (XPS). It counts from the clean face's vacuum level, with the substrate's own lines held where they are on the clean face, as spectra are aligned in practice. A measured spectrum counts from the sample's Fermi level, and so lies several eV lower, so it's the distances between the lines here, the substrate's included, that compare with one. A shift is this line less the other, so that a positive one is a higher binding energy. Its initial-state part is the change in the depth of the shell's Kohn–Sham level without a hole, and its final-state part is the rest, which is negative where the hole is better screened. Satellites, multiplets and vibrations are left out.", "method": "Plane-wave PAW DFT in VASP 6.6.1, in r²SCAN, HSE06 and PBEsol, all on that one structure, with a cutoff of 450 eV, real-space projectors, Gaussian smearing of 0.05 eV, the Γ point, and the Coulomb kernel cut off across the vacuum. The PAW files are Al_GW, O, H and Cl_GW. Each energy is the difference of two self-consistent total energies, with and without the hole (ΔSCF). The hole is spherical and has no spin, and the rest of the core is frozen. The runs have no spin. The electron leaves the slab. Our own classical correction turns the thin slab, with a hole in every cell, into a thick solid with one hole. It treats the hole as a charge in a layered dielectric (after Komsa and Pasquarello, Phys. Rev. Lett. 110, 095505, 2013), whose permittivity is the slab's own answer to a field in r²SCAN. With a hole the bands' fillings are held, with few or no empty bands, so VASP's warnings of too few bands and of their order are expected. The energy is minimised until a step gains under 3 meV, or for at most 16 steps (twice, if those still gain over 30), in PBEsol from the ground state's orbitals, and then in each other functional from the last one's. That aims at the state which grows out of the ground state, though where the hole pulls an empty level down, electrons can drift into it. Charges are Bader's, from critic2, and count the hole's own. They're only a rough guide to a shift, since a hole makes its atom's basin swell, and the border between two atoms of one element moves easily. So a species' gain of Bader electrons overstates what the hole draws from the slab, most of all where its atom is bonded to the surface. A bond here is a distance within about 0.4 Å of the sum of two covalent radii.", "scale": "The calculation gives only differences, so each functional is made to match one measured line of each element, which no shift depends on: Al 2p3/2 at 72.7 eV from the Fermi level in aluminium (as given by Preobrajenski et al., 2021), with HSE06 made to match r²SCAN on AlCl3 gas instead; Cl 2p3/2 at 207.39 eV in HCl gas (as given by Beach, 1985); O 1s at 539.9 eV in H2O gas (as given by Ozaki et al., 2016). ", "known_errors": "Our lab check was on OH, water and small molecules on oxides, half of them on TiO₂. r²SCAN missed 14 measured shifts between two lines of one element in one sample by 0.30 eV on average, or 11% of their mean size (HSE06 by 0.31 eV and PBEsol by 0.29 eV), and by 1.1 at most, and had the right sign in 14 of the 14 of 0.2 eV or more. It missed 4 distances between lines of unlike elements by 0.34 eV on average, or 0.16% (HSE06 by 0.26 eV and PBEsol by 0.53 eV), and by 0.5 at most. That met our own marks. It had no case like this one, with such a species on this sort of substrate, so these values' errors may be larger. The scale of Al is set in a metallic crystal, and carries over to other materials less well. On such scales r²SCAN's binding energies of gases were off from measurements by -0.1 to +0.1 eV for Sn, -1.2 to -0.3 eV for Ti, -1.1 to -0.3 eV for Cr, +0.3 to +0.4 eV for Fe and +0.2 to +0.9 eV for Co (at most 0.3%), and no other element was tested. A distance between such a line and another element's has that error too, and shifts between like compounds should be surer. On the molecules by which we chose the PAW files, r²SCAN's shifts differed on average from those of all-electron PySCF, whose whole core relaxes, by 0.15 eV for Al (6%; 6 molecules; 0.09 eV in the final-state part alone), 0.09 eV for Cl (3%; 7 molecules; 0.03 eV in the final-state part alone) and 0.03 eV for O (2%; 8 molecules; 0.05 eV in the final-state part alone). In tests on a few insulators and semiconductors, a line moved by 0.03 eV on average and 0.16 at most with the holes twice as far apart, at the same coverage (21 holes, in PBEsol); by 0.03 eV on average and 0.10 at most with a thicker slab (9 holes, in PBEsol); by 0.01 eV on average and 0.08 at most with a finer k-mesh (15 holes, in PBEsol); by 0.03 eV on average and 0.13 at most with a cutoff of 600 eV and exact projectors (9 holes, in r²SCAN). Between our thin slabs of one compound, the distance of the substrate's own lines from each other varies by up to about 0.4 eV (0.7 in SrTiO₃). No shift of a surface species from a free molecule was checked against measurements, and such a one also has the error of the face's vacuum level. The lines are for this coverage, and include the field of the species in the other cells. In three PBEsol tests outside metals, a quarter of the coverage moved a line by 0.14 to 0.37 eV, or 14 to 27% of the species' change to the vacuum level. A line also depends on its structure: bonds 0.02 Å shorter moved one molecule's Hf 4f by 0.22 eV.", "doubts_on_the_structure": ["It counts as whole, but has 1 Al–Cl bond stretched by over 18%, and so has gone part of the way to a reaction."], "substrate": {"about": "Its own lines are of a hole on one atom near the clean slab's middle, which is only 4 Å under its outermost atoms, moved by their initial-state shifts to the mean of that element's atoms there.", "binding_energy_eV": {"Al 2p3/2": {"r²SCAN": 77.52, "HSE06": 77.42, "PBEsol": 77.28}, "O 1s": {"r²SCAN": 534.24, "HSE06": 534.16, "PBEsol": 534.34}}, "standard_deviation_of_those_atoms'_levels_in_r²SCAN_eV": {"Al": 0.13, "O": 0.04}, "electronic_permittivity_in_the_slab's_middle_in_r²SCAN": 3.1, "change_of_the_vacuum_level_from_the_clean_face's_in_r²SCAN_eV": 1.52}, "lines": [{"line": "Al 2p3/2", "atom": "Al1", "which_is": "Al in AlCl, bonded to Cl, and to O of the surface", "atoms_like_it_with_itself": 1, "bond_lengths_ang": {"Cl": [2.54], "surface O": [2.01]}, "height_over_the_clean_face's_outermost_heavy_atom_ang": 1.8, "binding_energy_eV": {"r²SCAN": 77.51, "HSE06": 77.58, "PBEsol": 77.53}, "shifts": [{"from": "the substrate's own line", "eV": {"r²SCAN": -0.01, "HSE06": 0.16, "PBEsol": 0.25}, "initial-state_part_in_r²SCAN_eV": -0.13, "final-state_part_in_r²SCAN_eV": 0.12}, {"from": "free AlCl's Al bonded to Cl", "eV": {"r²SCAN": -4.4, "HSE06": -4.39, "PBEsol": -4.41}, "initial-state_part_in_r²SCAN_eV": -2.7, "final-state_part_in_r²SCAN_eV": -1.7}], "in_r²SCAN": {"bader_charge_without_and_with_the_hole_e": [0.95, 1.38], "species'_gain_of_bader_electrons_with_the_hole": 0.36, "correction_for_the_hole's_images_already_included_eV": 2.42}}, {"line": "Cl 2p3/2", "atom": "Cl2", "which_is": "Cl in AlCl, bonded to Al", "atoms_like_it_with_itself": 1, "bond_lengths_ang": {"Al": [2.54]}, "hydrogen_bonds": ["accepted from O, 2.45 Å from the H", "accepted from O, 1.99 Å from the H"], "height_over_the_clean_face's_outermost_heavy_atom_ang": 2.5, "binding_energy_eV": {"r²SCAN": 201.59, "HSE06": 201.49, "PBEsol": 201.69}, "shifts": [{"from": "free AlCl's Cl bonded to Al", "eV": {"r²SCAN": -3.86, "HSE06": -3.87, "PBEsol": -3.78}, "initial-state_part_in_r²SCAN_eV": -2.53, "final-state_part_in_r²SCAN_eV": -1.33}], "in_r²SCAN": {"bader_charge_without_and_with_the_hole_e": [-0.84, -0.04], "species'_gain_of_bader_electrons_with_the_hole": 0.17, "correction_for_the_hole's_images_already_included_eV": 2.48}}, {"line": "O 1s", "atom": "O3", "which_is": "surface O bonded to H and 2 Al, and to Al of the species", "atoms_like_it_with_itself": 1, "bond_lengths_ang": {"H": [0.98], "Al": [1.87, 2.02], "species Al": [2.01]}, "hydrogen_bonds": ["donated to O, 1.98 Å from the H", "donated to O, 2.14 Å from the H"], "height_over_the_clean_face's_outermost_heavy_atom_ang": 0.0, "binding_energy_eV": {"r²SCAN": 536.02, "HSE06": 535.9, "PBEsol": 535.96}, "shifts": [{"from": "the substrate's own line", "eV": {"r²SCAN": 1.78, "HSE06": 1.75, "PBEsol": 1.62}, "initial-state_part_in_r²SCAN_eV": 1.36, "final-state_part_in_r²SCAN_eV": 0.42}], "in_r²SCAN": {"bader_charge_without_and_with_the_hole_e": [-1.56, -1.05], "correction_for_the_hole's_images_already_included_eV": 2.24}}], "agreement_of_the_functionals": {"shifts_whose_sign_they_agree_on": 3, "shifts_whose_sign_they_disagree_on": 0, "other_shifts_within_0.1_eV_of_zero_in_one_or_more": 1, "their_mean_span": "0.13 eV, or 5% of the shifts' mean size"}, "clean_face's_top_atoms'_binding_energies_in_r²SCAN_eV": ["O bonded to H and 2 Al, 0.0 Å deep: 535.89", "Al bonded to 6 O, 0.9 Å deep: 77.47", "Al bonded to 6 O, 1.2 Å deep: 77.80", "O bonded to 4 Al, 2.2 Å deep: 534.48"], "structure": {"about": "In Å, with z along the outward normal. The atoms with lines are numbered, and the rest of the species and the slab's nearest atoms follow.", "cell_ang": [[12.576, 0.0, 0.0], [-6.288, 10.891, 0.0], [0.0, 0.0, 20.0]], "atoms": ["Al1 0.00 0.00 0.00", "Cl2 -2.01 1.34 0.77", "O3 -0.11 0.99 -1.75", "H -1.00 1.40 -1.82", "Al 1.07 2.10 -2.67", "H -2.81 0.67 -0.93", "Al 0.17 -0.51 -3.08", "O -0.97 -1.34 -1.69", "H -1.77 3.12 -0.88", "O 1.53 -1.01 -1.84", "O 1.33 0.63 -3.94", "O -0.33 2.53 -3.92", "O 0.64 3.61 -1.77", "H -0.57 -2.20 -1.51", "O 2.57 1.57 -1.83", "O -1.41 -0.10 -3.94", "H 2.29 -0.41 -1.78", "O -1.89 3.16 -1.84", "O -2.93 0.46 -1.87", "H -4.22 2.30 -0.88", "H 2.70 1.72 -0.90", "Al -2.54 -1.08 -2.66", "Al -1.65 1.54 -4.78", "Al -0.74 4.14 -2.98", "H 1.39 4.23 -1.72"]}, "run_times": ["the ground state of a slab in VASP, in PBEsol and then r²SCAN and then HSE06, with its answer to a field (156 atoms): 2,243 s on 16 vCPUs (AMD EPYC).", "a core hole of a slab in VASP, in PBEsol and then r²SCAN and then HSE06, 3 runs (156 atoms): 633 to 839 s each on 16 vCPUs (AMD EPYC, Intel Xeon)."]}